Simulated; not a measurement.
{"formula": "HfNb2Te2", "space_group": "I4/mmm", "property": "one free layer's structure and bands, and the energy to peel it off the crystal", "method": {"name": "r²SCAN+rVV10", "program": "dft", "known_error": "In our tests its exfoliation energies lay within the wide scatter of measurements for three crystals and 35% under the one measurement for a fourth, and of gapless layers only graphene has been compared, whose work function it put 0.3 eV too low."}, "notes": ["The layer's values leave out spin–orbit coupling.", "The shortest contact between the crystal's layers is Te–Te.", "The layer was relaxed with about 14 Å of vacuum between its images, keeping its symmetry, and wasn't tested for distortions or unstable vibrations. Its cell is converged to about 0.3% by its stress, with any steps made between relaxations in fixed cells.", "The space group and the ground state are the bulk crystal's, as are the sizes of the errors in the later notes, though their warnings about the method hold for the layer too."], "structure": {"free_layer": {"layer_group_in_its_standard_setting": "p4/mmm", "cell": {"a": 3.54, "b": 3.54, "gamma": 90.0}, "columns": ["element", "x", "y", "height_Å"], "atoms": [["Hf", 0.0, 0.0, 0.0], ["Nb", 0.5, 0.5, -1.626], ["Nb", 0.5, 0.5, 1.626], ["Te", 0.0, 0.0, -3.024], ["Te", 0.0, 0.0, 3.024]], "relaxed_in": "r²SCAN+rVV10"}, "bulk_crystal": {"cell": {"a": 3.54, "c": 18.328}, "sites": [["Hf", "2a", 0, 0, 0], ["Nb", "4e", 0, 0, 0.4104], ["Te", "4e", 0, 0, 0.1647]], "relaxed_in": "r²SCAN+rVV10", "starting_structure": "a calculated one from the Open Quantum Materials Database"}}, "values": {"exfoliation_energy_meV_per_Å2": 30.0, "exfoliation_energy_meV_per_atom": 75, "layer_band_gap_eV": 0.0, "layer_states_at_fermi_level_per_eV_per_atom": 0.69, "layer_work_function_eV": 3.95, "layer_magnetic_order": "none", "layer_thickness_between_outermost_nuclei_Å": 6.05, "layer_strain_when_freed_percent": 0.0, "layer_spacing_in_the_crystal_Å": 9.16, "shortest_contact_between_layers_Å": 4.0}, "ground_state": {"method": "r²SCAN+rVV10", "program": "dft", "energy_above_hull_meV_per_atom": 131, "magnetic_order": "none"}, "run_times": {"this_property": ["r²SCAN+rVV10 single point, 5 runs (5 atoms): from 12 s (256 k-points, cell with vacuum) to 54 s (2,048 k-points) on 4 vCPUs, summing to 2.5 min.", "r²SCAN+rVV10 single point (5 atoms, 2,048 k-points): 22 s on 16 vCPUs (AMD EPYC).", "r²SCAN+rVV10 relaxation in a fixed cell, 2 runs (5 atoms, 256 k-points, cell with vacuum): 8 s (5 steps) and 12 s (4 steps) on 16 vCPUs (AMD EPYC).", "r²SCAN+rVV10 single point with band energies (5 atoms, 256 k-points, bands at 102 k-points, cell with vacuum): 7 s on 16 vCPUs (AMD EPYC).", "Together these used 23 vCPU-minutes."]}}